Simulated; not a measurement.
{"formula": "C32H16Cl2GeN8", "space_group": "P-1", "property": "effective masses", "method": {"name": "r²SCAN+rVV10 without spin–orbit coupling or phonons, as the bare bands' conductivity masses, averaged over each edge's carriers at 300 K", "program": "The DFT code and BoltzTraP2 26.3.1", "known_error": "We have no test on crystals of molecules, whose masses depend strongly on the functional, and whose real carriers often hop as small polarons."}, "notes": ["A carrier's mass is the harmonic mean over directions.", "The distance to the next band is the least at one k-point, among the states within 0.1 eV of the edge.", "Coordinates of k are in the reciprocal axes of the conventional cell."], "caution": "The crystal's structure or ground state is in some doubt; see the notes after the results.", "structure": {"cell": {"a": 7.071, "b": 8.579, "c": 10.861, "alpha": 73.88, "beta": 80.43, "gamma": 84.42}, "sites": [["Ge", "1a", 0, 0, 0], ["C", "2i", 0.0029, 0.2101, 0.1766], ["C", "2i", 0.0322, 0.6759, 0.6237], ["C", "2i", 0.0631, 0.7844, 0.6915], ["C", "2i", 0.1116, 0.709, 0.4938], ["C", "2i", 0.1735, 0.9198, 0.6323], ["C", "2i", 0.1739, 0.0059, 0.7292], ["C", "2i", 0.1802, 0.309, 0.9746], ["C", "2i", 0.2217, 0.8446, 0.4342], ["C", "2i", 0.2553, 0.2221, 0.7952], ["C", "2i", 0.2552, 0.9512, 0.5029], ["C", "2i", 0.3036, 0.4259, 0.883], ["C", "2i", 0.3524, 0.3699, 0.7719], ["C", "2i", 0.3726, 0.569, 0.8898], ["C", "2i", 0.4573, 0.4033, 0.3288], ["C", "2i", 0.4737, 0.4534, 0.6652], ["C", "2i", 0.4927, 0.6537, 0.7822], ["N", "2i", 0.0658, 0.9248, 0.8423], ["N", "2i", 0.112, 0.3191, 0.0927], ["N", "2i", 0.1535, 0.1889, 0.9181], ["N", "2i", 0.2641, 0.1403, 0.7078], ["H", "2i", 0.0516, 0.4291, 0.3284], ["H", "2i", 0.0892, 0.6291, 0.4363], ["H", "2i", 0.281, 0.8657, 0.3326], ["H", "2i", 0.3407, 0.0557, 0.4574], ["H", "2i", 0.3333, 0.6137, 0.975], ["H", "2i", 0.3643, 0.334, 0.4116], ["H", "2i", 0.4514, 0.234, 0.2155], ["H", "2i", 0.5129, 0.4061, 0.5814], ["Cl", "2i", 0.2656, 0.858, 0.0817]], "relaxed_in": "r²SCAN+rVV10", "starting_structure": "a measured one from the Crystallography Open Database"}, "values": {"electron_mass_mₑ": 2.6, "electron_masses_by_direction_mₑ": {"at 20° from b": 1.4, "at 19° from the normal to the ab plane": 2.7, "at 6° from the normal to the bc plane": 16}, "electron_density_of_states_mass_mₑ": 4.4, "effective_density_of_conduction_states_at_300_K_per_cm3": 2.3e+20, "conduction_bottom_at": "zone-boundary point k = (0, 0, 0.5)", "distance_to_the_next_conduction_band_eV": 0.03, "hole_mass_mₑ": 2.2, "hole_masses_by_direction_mₑ": {"at 18° from b": 1.1, "at 10° from [10−1]": 3.1, "at 20° from [1−11]": 6.0}, "hole_density_of_states_mass_mₑ": 2.2, "effective_density_of_valence_states_at_300_K_per_cm3": 8.2e+19, "valence_top_at": "Γ", "distance_to_the_next_valence_band_eV": 1.11}, "ground_state": {"method": "r²SCAN+rVV10", "program": "dft", "energy_above_hull_meV_per_atom": 218, "magnetic_order": "none"}, "notes_on_the_results": {"notes": ["The remaining notes are on the crystal's structure and ground state.", "Its volume ends 6% smaller than in the measured structure from which it began. The calculation leaves out thermal and zero-point expansion.", "In our tests on crystals of molecules, so narrow a gap in r²SCAN+rVV10 was typically 25 to 40% narrower than HSE06's, which may itself be too narrow."]}, "run_times": {"this_property": ["r²SCAN+rVV10 single point with band energies, 6 runs (59 atoms, 18 k-points): from 8 s (bands at 1 k-point) to 55 s (bands at 320 k-points) on 16 vCPUs (AMD EPYC), summing to 3.7 min.", "BoltzTraP2, band interpolation and Boltzmann transport (59 atoms, 3 bands, 572 irreducible k-points): 10 s on 4 vCPUs (AMD EPYC).", "Together these used 59 vCPU-minutes."]}}